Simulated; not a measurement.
{"material": "amorphous Si₁₃Te₈₇", "family": "infrared chalcogenide glasses", "design": {"base": "Te", "second": "Si", "second_percent": 13, "third": null, "third_percent": 0, "fourth": null, "fourth_percent": 0}, "nominal_atomic_percent": {"Si": 13.0, "Te": 87.0}, "method": "A learned potential (a NEP) cooled 6 melts of about 100 atoms (starting temperature 1200 K) at 0.7 K/ps, under 0.3 GPa, and another, PET-MAD, annealed them. r²SCAN+rVV10 then relaxed each glass's atoms and volume at 0 K. The melts were cooled under a load, which was chosen to bring six trial glasses near their measured densities. So fast a quench leaves more disorder than a real glass has, and the composition may really crystallise or unmix. VASP then calculated the cells in r²SCAN+rVV10 at one k-point, without spin. A cell counts as relaxed if no force is over 0.15 eV/Å. A learned potential proposes how the ions follow a strain or a field, and directions in which it slides are pinned. That can leave one cell's modulus a fifth too high. The moduli are Voigt's averages, an upper bound. Neighbours are counted within 0.4 Å of the sum of their covalent radii but not across four-membered rings, and their means are over the atoms. The mean bond length averages each kind of bond's median. The formation energy is from the elements' crystals and molecules, whose runs had their own cutoff and k-meshes, with no correction. The electrons' responses are plain r²SCAN's. The spectrum is of independent electrons on a finer mesh, with the empty bands raised by HSE06's shift. Tauc's line is fitted where α is 100,000 to 400,000 per cm. The index is at 1550 nm, from that spectrum alone. The index leaves out the defects' absorption, below the Tauc gap or under 0.25 eV in r²SCAN. A nearly gapless cell's index can be a fifth from the others'.", "check_against_measurements": {"summary": "Against measurements on chalcogenide films and glasses, this method's mean error, and its root-mean-square error in a change, were: density 3% low and 4% (32 cases, and 1 with no value); Young's modulus 14% low and 20% (32 cases); index 7% high and 11% (18 cases); dielectric constant κ 4% high and 24% (8 cases, and 2 with no value); Tauc gap 22% low and 29% (27 cases). Over amorphous materials of all sorts, they were 1% high and 2% for 50 bond lengths, and 1% high and 13% for 53 coordination numbers. Between like materials the Tauc gap did no better than predicting no change. There were too few cases to judge dielectric constant κ. No formation energy or thermal conductivity was compared.", "properties": {"density": {"bar": "met", "least_change_taken_as_resolved": "10%"}, "Young's modulus": {"bar": "missed, with an error in a change of 20%, against a bar of 13% and 44% for predicting no change", "least_change_taken_as_resolved": "22%"}, "refractive index": {"bar": "missed, with an error in a change of 11%, against a bar of 3.5% and 22% for predicting no change", "least_change_taken_as_resolved": "13%"}, "mean bond length": {"bar": "missed, with an error in a change of 2.7% among films, against a bar of 2% and 22% for predicting no change", "least_change_taken_as_resolved": "4%"}, "mean coordination number": {"bar": "missed, with an error in a change of 13% (15% among films), against a bar of 10% and 69% for predicting no change", "least_change_taken_as_resolved": "17%"}}, "failed": {"Tauc gap, between like materials": "an error in a change of 29%, against a bar of 9% and 24% for predicting no change"}}, "remarks": ["Tauc's line is fitted to the cells' mean r²SCAN spectrum of independent electrons, raised by that much, where α is 100,000 to 400,000 cm⁻¹."], "density_g_per_cm3": {"mean": 5.252, "standard_error": 0.018, "cells": 6}, "youngs_modulus_gpa": {"mean": 19.21, "standard_error": 0.911, "cells": 6}, "refractive_index": {"mean": 4.371, "standard_error": 0.126, "cells": 4}, "tauc_gap_ev": {"mean": 0.679, "standard_error": 0.08, "cells": 4}, "mean_coordination": {"mean": 2.397, "standard_error": 0.02, "cells": 6}, "mean_bond_length_angstrom": {"mean": 2.711, "standard_error": 0.005, "cells": 6}, "formation_energy_ev_per_atom": {"mean": 0.083, "standard_error": 0.001, "cells": 6}, "reuss_lower_bound_on_youngs_modulus_gpa": 17.833, "neighbours": {"Si": {"Si": {"number": 0.256, "median_distance_angstrom": 2.357}, "Te": {"number": 3.744, "median_distance_angstrom": 2.537}}, "Te": {"Si": {"number": 0.559, "median_distance_angstrom": 2.537}, "Te": {"number": 1.598, "median_distance_angstrom": 2.841}}}, "spectrum": {"note": "Near and below the gap it includes the defect states that so fast a quench leaves.", "photon_energy_ev": [0.2, 0.7, 1.2, 1.7, 2.2, 2.7, 3.2, 3.7], "epsilon_2": [0.0, 6.665, 7.074, 13.041, 15.877, 15.83, 13.12, 9.883]}, "notes_on_the_results": {"remarks": ["Cell 1 gave no response to a field. Its gap in r²SCAN is under 0.25 eV, which is too narrow for a finite field.", "Cell 2 gave no response to a field. Its gap in r²SCAN is under 0.25 eV, which is too narrow for a finite field.", "Cell 3 gave no response to a field. Its ε∞ was very uneven or far too large, as a level in the gap can make it, and is left out.", "Cell 4 gave no response to a field. Its gap in r²SCAN is under 0.25 eV, which is too narrow for a finite field.", "HSE06's highest filled and lowest empty levels at Γ, which may be a defect's, lie 0.27, 0.45, 0.47, 0.39 eV apart in the cells. It puts the six levels on each side of the gap 0.31 eV further apart, on average, than r²SCAN does.", "The cells' own indices are 4.225, 4.552, 4.079, 4.628, and those cells' mean density is 5.233 g/cm³.", "These cells' mean spectrum absorbs at the index's wavelength (α is about 70,000 cm⁻¹), so that figure is the real part."]}, "run_times": ["melt and quench on a learned NEP in LAMMPS, and an anneal on PET-MAD-S 1.6, 6 runs (100 atoms): 871 to 1,377 s each on 4 vCPUs (AMD EPYC).", "r²SCAN+rVV10 relaxation in VASP, 6 runs (100 atoms): 1,173 to 4,879 s each on 16 vCPUs (AMD EPYC).", "r²SCAN response to a field in VASP, with no result, 3 runs: 126 to 134 s each on 16 vCPUs (AMD EPYC).", "r²SCAN+rVV10 elastic constants in VASP, 6 runs (100 atoms): 860 to 2,123 s each on 16 vCPUs (AMD EPYC, Intel Xeon).", "HSE06 levels in VASP, 4 runs (100 atoms): 212 to 363 s each on 16 vCPUs (AMD EPYC).", "r²SCAN optical spectrum in VASP, 4 runs (100 atoms): 506 to 1,250 s each on 16 vCPUs (AMD EPYC).", "r²SCAN response to a field in VASP (100 atoms): 4,413 s on 16 vCPUs (AMD EPYC).", "r²SCAN+rVV10 force constants in VASP (100 atoms): 816 s on 16 vCPUs (AMD EPYC)."]}